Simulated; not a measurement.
{"series": "Dopants on 1.56% of the B sites of BAs (5.7×10²⁰ cm⁻³)", "what_changes": "the dopant", "about": "These values are gathered from the members' own records, and the series may have further members that aren't given here. A pair of members is compared in the methods that have both. The methods disagree on it if two put it in opposite orders, each by more than any stated margin, and it's otherwise too close to tell if one is within that margin. Signs are counted likewise. A percentage is null where the mean size is within the margin. Agreement between methods doesn't show that they're right.", "quantities": [{"quantity": "free electrons for each dopant, with holes negative", "methods_and_checks": ["Plane-wave PAW calculations in VASP 6.6.1 (our patched build) of ordered supercells with the undoped lattice, on r²SCAN's structures (with rVV10 in a layered host), with no spin–orbit coupling. Our own script unfolds their bands onto the host's."], "members": [{"member": "Be", "HSE06": -1.0, "r²SCAN": -1.0, "TASK": -1.0, "LAK": -1.0}, {"member": "C", "note": "In r²SCAN, TASK and LAK its carriers are neither clearly free nor clearly bound.", "HSE06": 1.0}, {"member": "Mg", "note": "In HSE06, r²SCAN, TASK and LAK it mixes so much with the band that its mass is rough.", "HSE06": -1.0, "r²SCAN": -1.0, "TASK": -1.0, "LAK": -1.0}, {"member": "Si", "HSE06": 1.0, "r²SCAN": 1.0, "TASK": 1.0, "LAK": 1.0}, {"member": "Zn", "note": "In LAK it mixes so much with the band that its mass is rough.", "HSE06": -1.0, "r²SCAN": -1.0, "TASK": -1.0, "LAK": -1.0}, {"member": "Ge", "note": "In TASK it mixes so much with the band that its mass is rough.", "HSE06": 1.0, "r²SCAN": 1.0, "TASK": 1.0, "LAK": 1.0}, {"member": "Cd", "note": "In HSE06, r²SCAN, TASK and LAK its carriers are neither clearly free nor clearly bound. In HSE06, r²SCAN, TASK and LAK a band edge isn't well defined."}, {"member": "Sn", "HSE06": 1.0, "r²SCAN": 1.0, "TASK": 1.0, "LAK": 1.0}], "agreement": {"margin": 0.15, "all methods": {"on_each_member's_sign": {"agree": 6, "disagree": 0}, "on_each_pair's_order": {"agree": 9, "disagree": 0, "too_close_to_tell": 6}}, "r²SCAN against HSE06": {"on_each_member's_sign": {"agree": 6, "disagree": 0}, "on_each_pair's_order": {"agree": 9, "disagree": 0, "too_close_to_tell": 6}, "mean_difference": 0.0, "mean_absolute_difference_as_percent_of_the_mean_size": 0.0, "mean_absolute_difference_in_changes_between_members_as_percent_of_their_mean_size": 0.0}, "TASK against HSE06": {"on_each_member's_sign": {"agree": 6, "disagree": 0}, "on_each_pair's_order": {"agree": 9, "disagree": 0, "too_close_to_tell": 6}, "mean_difference": 0.0, "mean_absolute_difference_as_percent_of_the_mean_size": 0.0, "mean_absolute_difference_in_changes_between_members_as_percent_of_their_mean_size": 0.0}, "LAK against HSE06": {"on_each_member's_sign": {"agree": 6, "disagree": 0}, "on_each_pair's_order": {"agree": 9, "disagree": 0, "too_close_to_tell": 6}, "mean_difference": 0.0, "mean_absolute_difference_as_percent_of_the_mean_size": 0.0, "mean_absolute_difference_in_changes_between_members_as_percent_of_their_mean_size": 0.0}}}, {"quantity": "the change in the gap between the host's band edges, at the undoped lattice, in eV", "methods_and_checks": ["Plane-wave PAW calculations in VASP 6.6.1 (our patched build) of ordered supercells with the undoped lattice, on r²SCAN's structures (with rVV10 in a layered host), with no spin–orbit coupling. Our own script unfolds their bands onto the host's. None of these functionals has the carriers' dynamical screening, which narrows a real doped crystal's gap, and only the hybrid has part of their exchange. The gap's narrowing by carriers missed our check: for Si in β-Ga₂O₃ and Zn in GaAs, HSE06 gave only about 12% of that inferred from measurements, and the meta-GGAs about 5%. For 11 isovalent dopants in tetrahedral hosts and In₂O₃, HSE06's change of gap, with the lattice free, always had the measured sign, and a median error of 0.02 eV, or 18% (15 to 34% in the meta-GGAs). It missed our check on the differences between one host's dopants. The array's shape matters. For 147 dopants in two shapes of cell, scaled to one concentration, r²SCAN's change of gap differed by a median of 0.012 eV (28% of it), and for one in ten by over 0.04 eV, or more than its own size. The edges are the host's own, at Γ and at 0.80 of the way from Γ to X, and each is the mean of any states that the dopant splits, at one k-point of the cell. Its own states, a split-off one or another valley may lie further into the gap."], "members": [{"member": "Be", "HSE06": -0.068, "r²SCAN": -0.043, "TASK": -0.043, "LAK": -0.05}, {"member": "C", "note": "In r²SCAN, TASK and LAK its carriers are neither clearly free nor clearly bound.", "HSE06": -0.062, "r²SCAN": -0.045, "TASK": -0.058, "LAK": -0.051}, {"member": "Mg", "note": "In HSE06, r²SCAN, TASK and LAK it mixes so much with the band that its mass is rough.", "HSE06": -0.183, "r²SCAN": -0.143, "TASK": -0.129, "LAK": -0.164}, {"member": "Si", "HSE06": -0.061, "r²SCAN": -0.044, "TASK": -0.049, "LAK": -0.047}, {"member": "Zn", "note": "In LAK it mixes so much with the band that its mass is rough.", "HSE06": -0.163, "r²SCAN": -0.132, "TASK": -0.126, "LAK": -0.155}, {"member": "Ge", "note": "In TASK it mixes so much with the band that its mass is rough.", "HSE06": -0.063, "r²SCAN": -0.046, "TASK": -0.053, "LAK": -0.05}, {"member": "Cd", "note": "In HSE06, r²SCAN, TASK and LAK its carriers are neither clearly free nor clearly bound. In HSE06, r²SCAN, TASK and LAK a band edge isn't well defined."}, {"member": "Sn", "HSE06": -0.076, "r²SCAN": -0.058, "TASK": -0.068, "LAK": -0.066}], "agreement": {"margin": 0.01, "all methods": {"on_each_member's_sign": {"agree": 7, "disagree": 0}, "on_each_pair's_order": {"agree": 12, "disagree": 0, "too_close_to_tell": 9}}, "r²SCAN against HSE06": {"on_each_member's_sign": {"agree": 7, "disagree": 0}, "on_each_pair's_order": {"agree": 14, "disagree": 0, "too_close_to_tell": 7}, "mean_difference": 0.0236, "mean_absolute_difference_as_percent_of_the_mean_size": 24.4, "mean_absolute_difference_in_changes_between_members_as_percent_of_their_mean_size": 18.1}, "TASK against HSE06": {"on_each_member's_sign": {"agree": 7, "disagree": 0}, "on_each_pair's_order": {"agree": 12, "disagree": 0, "too_close_to_tell": 9}, "mean_difference": 0.0214, "mean_absolute_difference_as_percent_of_the_mean_size": 22.2, "mean_absolute_difference_in_changes_between_members_as_percent_of_their_mean_size": 38.4}, "LAK against HSE06": {"on_each_member's_sign": {"agree": 7, "disagree": 0}, "on_each_pair's_order": {"agree": 13, "disagree": 0, "too_close_to_tell": 8}, "mean_difference": 0.0133, "mean_absolute_difference_as_percent_of_the_mean_size": 13.8, "mean_absolute_difference_in_changes_between_members_as_percent_of_their_mean_size": 9.0}}}, {"quantity": "the change in the gap once the lattice is free, in eV", "methods_and_checks": ["Plane-wave PAW calculations in VASP 6.6.1 (our patched build) of ordered supercells with the undoped lattice, on r²SCAN's structures (with rVV10 in a layered host), with no spin–orbit coupling. Our own script unfolds their bands onto the host's. None of these functionals has the carriers' dynamical screening, which narrows a real doped crystal's gap, and only the hybrid has part of their exchange. The gap's narrowing by carriers missed our check: for Si in β-Ga₂O₃ and Zn in GaAs, HSE06 gave only about 12% of that inferred from measurements, and the meta-GGAs about 5%. For 11 isovalent dopants in tetrahedral hosts and In₂O₃, HSE06's change of gap, with the lattice free, always had the measured sign, and a median error of 0.02 eV, or 18% (15 to 34% in the meta-GGAs). It missed our check on the differences between one host's dopants. The array's shape matters. For 147 dopants in two shapes of cell, scaled to one concentration, r²SCAN's change of gap differed by a median of 0.012 eV (28% of it), and for one in ten by over 0.04 eV, or more than its own size. The edges are the host's own, at Γ and at 0.80 of the way from Γ to X, and each is the mean of any states that the dopant splits, at one k-point of the cell. Its own states, a split-off one or another valley may lie further into the gap. To that is added the undoped host's change of gap, in r²SCAN, under the strain that would free the doped cell."], "members": [{"member": "Be", "HSE06": -0.065, "r²SCAN": -0.04, "TASK": -0.04, "LAK": -0.047}, {"member": "C", "note": "In r²SCAN, TASK and LAK its carriers are neither clearly free nor clearly bound.", "HSE06": -0.063, "r²SCAN": -0.047, "TASK": -0.06, "LAK": -0.053}, {"member": "Mg", "note": "In HSE06, r²SCAN, TASK and LAK it mixes so much with the band that its mass is rough.", "HSE06": -0.171, "r²SCAN": -0.131, "TASK": -0.117, "LAK": -0.152}, {"member": "Si", "HSE06": -0.053, "r²SCAN": -0.036, "TASK": -0.041, "LAK": -0.04}, {"member": "Zn", "note": "In LAK it mixes so much with the band that its mass is rough.", "HSE06": -0.154, "r²SCAN": -0.123, "TASK": -0.117, "LAK": -0.146}, {"member": "Ge", "note": "In TASK it mixes so much with the band that its mass is rough.", "HSE06": -0.054, "r²SCAN": -0.037, "TASK": -0.044, "LAK": -0.041}, {"member": "Cd", "note": "In HSE06, r²SCAN, TASK and LAK its carriers are neither clearly free nor clearly bound. In HSE06, r²SCAN, TASK and LAK a band edge isn't well defined."}, {"member": "Sn", "HSE06": -0.061, "r²SCAN": -0.043, "TASK": -0.054, "LAK": -0.052}], "agreement": {"margin": 0.01, "all methods": {"on_each_member's_sign": {"agree": 7, "disagree": 0}, "on_each_pair's_order": {"agree": 10, "disagree": 0, "too_close_to_tell": 11}}, "r²SCAN against HSE06": {"on_each_member's_sign": {"agree": 7, "disagree": 0}, "on_each_pair's_order": {"agree": 10, "disagree": 0, "too_close_to_tell": 11}, "mean_difference": 0.0234, "mean_absolute_difference_as_percent_of_the_mean_size": 26.4, "mean_absolute_difference_in_changes_between_members_as_percent_of_their_mean_size": 19.4}, "TASK against HSE06": {"on_each_member's_sign": {"agree": 7, "disagree": 0}, "on_each_pair's_order": {"agree": 10, "disagree": 0, "too_close_to_tell": 11}, "mean_difference": 0.0211, "mean_absolute_difference_as_percent_of_the_mean_size": 23.8, "mean_absolute_difference_in_changes_between_members_as_percent_of_their_mean_size": 40.9}, "LAK against HSE06": {"on_each_member's_sign": {"agree": 7, "disagree": 0}, "on_each_pair's_order": {"agree": 10, "disagree": 0, "too_close_to_tell": 11}, "mean_difference": 0.0129, "mean_absolute_difference_as_percent_of_the_mean_size": 14.5, "mean_absolute_difference_in_changes_between_members_as_percent_of_their_mean_size": 9.7}}}, {"quantity": "the Fermi level's depth into the valence band, in eV", "methods_and_checks": ["Plane-wave PAW calculations in VASP 6.6.1 (our patched build) of ordered supercells with the undoped lattice, on r²SCAN's structures (with rVV10 in a layered host), with no spin–orbit coupling. Our own script unfolds their bands onto the host's. The rise of the absorption edge, or of the Fermi level over the valence edge, missed our check: for 10 donors in oxides and GaN, HSE06's was always above the measured one, by a median of 0.24 eV, or 82%, and the meta-GGAs' by 0.23 to 0.29 eV. It had the right order in 39 of the 41 pairs of one lab's samples that differ by over 0.05 eV. Between two shapes of cell, for 120 donors and acceptors in r²SCAN, the dopant's effect on the Fermi level differed by a median of 0.006 eV (2% of its depth), and for one in ten by over 0.04 eV (9%). Its effect on the mass differed by under 4% of the mass for nine in ten."], "members": [{"member": "Be", "HSE06": 0.247, "r²SCAN": 0.246, "TASK": 0.278, "LAK": 0.242}, {"member": "Mg", "note": "In HSE06, r²SCAN, TASK and LAK it mixes so much with the band that its mass is rough.", "HSE06": 0.2, "r²SCAN": 0.202, "TASK": 0.235, "LAK": 0.192}, {"member": "Zn", "note": "In LAK it mixes so much with the band that its mass is rough.", "HSE06": 0.231, "r²SCAN": 0.231, "TASK": 0.264, "LAK": 0.222}], "agreement": {"margin": 0.03, "all methods": {"on_each_member's_sign": {"agree": 3, "disagree": 0}, "on_each_pair's_order": {"agree": 1, "disagree": 0, "too_close_to_tell": 2}}, "r²SCAN against HSE06": {"on_each_member's_sign": {"agree": 3, "disagree": 0}, "on_each_pair's_order": {"agree": 1, "disagree": 0, "too_close_to_tell": 2}, "mean_difference": 0.000333, "mean_absolute_difference_as_percent_of_the_mean_size": 0.4, "mean_absolute_difference_in_changes_between_members_as_percent_of_their_mean_size": 6.4}, "TASK against HSE06": {"on_each_member's_sign": {"agree": 3, "disagree": 0}, "on_each_pair's_order": {"agree": 1, "disagree": 0, "too_close_to_tell": 2}, "mean_difference": 0.033, "mean_absolute_difference_as_percent_of_the_mean_size": 14.6, "mean_absolute_difference_in_changes_between_members_as_percent_of_their_mean_size": 8.5}, "LAK against HSE06": {"on_each_member's_sign": {"agree": 3, "disagree": 0}, "on_each_pair's_order": {"agree": 1, "disagree": 0, "too_close_to_tell": 2}, "mean_difference": -0.00733, "mean_absolute_difference_as_percent_of_the_mean_size": 3.2, "mean_absolute_difference_in_changes_between_members_as_percent_of_their_mean_size": 8.5}}}, {"quantity": "the holes' optical mass, in free electron masses", "methods_and_checks": ["Plane-wave PAW calculations in VASP 6.6.1 (our patched build) of ordered supercells with the undoped lattice, on r²SCAN's structures (with rVV10 in a layered host), with no spin–orbit coupling. Our own script unfolds their bands onto the host's. The masses missed our check against measured plasma energies: for 10 pairs of host and dopant, HSE06's median error was 32%, and the meta-GGAs' 19 to 34%. In HSE06, Mo in In₂O₃ got no mass, and counts as a miss. P in Ge was within 1%, Sn in In₂O₃ about 10% too light, C in GaAs 45% too heavy, and Nb in SrTiO₃ 65% too light. Two labs' masses for Al in ZnO themselves differ by a factor of 1.8. Between two shapes of cell, for 120 donors and acceptors in r²SCAN, the dopant's effect on the Fermi level differed by a median of 0.006 eV (2% of its depth), and for one in ten by over 0.04 eV (9%). Its effect on the mass differed by under 4% of the mass for nine in ten."], "members": [{"member": "Be", "HSE06": 0.333, "r²SCAN": 0.328, "TASK": 0.292, "LAK": 0.341}, {"member": "Mg", "note": "In HSE06, r²SCAN, TASK and LAK it mixes so much with the band that its mass is rough.", "HSE06": 0.413, "r²SCAN": 0.402, "TASK": 0.348, "LAK": 0.431}, {"member": "Zn", "note": "In LAK it mixes so much with the band that its mass is rough.", "HSE06": 0.362, "r²SCAN": 0.356, "TASK": 0.312, "LAK": 0.378}], "agreement": {"margin": 0.03, "all methods": {"on_each_member's_sign": {"agree": 3, "disagree": 0}, "on_each_pair's_order": {"agree": 2, "disagree": 0, "too_close_to_tell": 1}}, "r²SCAN against HSE06": {"on_each_member's_sign": {"agree": 3, "disagree": 0}, "on_each_pair's_order": {"agree": 2, "disagree": 0, "too_close_to_tell": 1}, "mean_difference": -0.00733, "mean_absolute_difference_as_percent_of_the_mean_size": 2.0, "mean_absolute_difference_in_changes_between_members_as_percent_of_their_mean_size": 7.5}, "TASK against HSE06": {"on_each_member's_sign": {"agree": 3, "disagree": 0}, "on_each_pair's_order": {"agree": 2, "disagree": 0, "too_close_to_tell": 1}, "mean_difference": -0.052, "mean_absolute_difference_as_percent_of_the_mean_size": 14.1, "mean_absolute_difference_in_changes_between_members_as_percent_of_their_mean_size": 30.0}, "LAK against HSE06": {"on_each_member's_sign": {"agree": 3, "disagree": 0}, "on_each_pair's_order": {"agree": 2, "disagree": 0, "too_close_to_tell": 1}, "mean_difference": 0.014, "mean_absolute_difference_as_percent_of_the_mean_size": 3.8, "mean_absolute_difference_in_changes_between_members_as_percent_of_their_mean_size": 12.5}}}, {"quantity": "the holes' optical mass over that of the undoped host's rigid bands with as many, less one, in %", "methods_and_checks": ["Plane-wave PAW calculations in VASP 6.6.1 (our patched build) of ordered supercells with the undoped lattice, on r²SCAN's structures (with rVV10 in a layered host), with no spin–orbit coupling. Our own script unfolds their bands onto the host's. Between two shapes of cell, for 120 donors and acceptors in r²SCAN, the dopant's effect on the Fermi level differed by a median of 0.006 eV (2% of its depth), and for one in ten by over 0.04 eV (9%). Its effect on the mass differed by under 4% of the mass for nine in ten."], "members": [{"member": "Be", "HSE06": 1.0, "r²SCAN": 2.0, "TASK": 2.0, "LAK": 3.0}, {"member": "Mg", "note": "In HSE06, r²SCAN, TASK and LAK it mixes so much with the band that its mass is rough.", "HSE06": 26.0, "r²SCAN": 25.0, "TASK": 22.0, "LAK": 30.0}, {"member": "Zn", "note": "In LAK it mixes so much with the band that its mass is rough.", "HSE06": 11.0, "r²SCAN": 11.0, "TASK": 9.0, "LAK": 14.0}], "agreement": {"margin": 8.0, "all methods": {"on_each_member's_sign": {"agree": 2, "disagree": 0, "too_close_to_tell": 1}, "on_each_pair's_order": {"agree": 2, "disagree": 0, "too_close_to_tell": 1}}, "r²SCAN against HSE06": {"on_each_member's_sign": {"agree": 2, "disagree": 0, "too_close_to_tell": 1}, "on_each_pair's_order": {"agree": 3, "disagree": 0}, "mean_difference": 0.0, "mean_absolute_difference_as_percent_of_the_mean_size": 5.3, "mean_absolute_difference_in_changes_between_members_as_percent_of_their_mean_size": 8.0}, "TASK against HSE06": {"on_each_member's_sign": {"agree": 2, "disagree": 0, "too_close_to_tell": 1}, "on_each_pair's_order": {"agree": 2, "disagree": 0, "too_close_to_tell": 1}, "mean_difference": -1.67, "mean_absolute_difference_as_percent_of_the_mean_size": 18.4, "mean_absolute_difference_in_changes_between_members_as_percent_of_their_mean_size": 20.0}, "LAK against HSE06": {"on_each_member's_sign": {"agree": 2, "disagree": 0, "too_close_to_tell": 1}, "on_each_pair's_order": {"agree": 3, "disagree": 0}, "mean_difference": 3.0, "mean_absolute_difference_as_percent_of_the_mean_size": 23.7, "mean_absolute_difference_in_changes_between_members_as_percent_of_their_mean_size": 8.0}}}, {"quantity": "the lattice's mean linear strain over the dopants' density, in Å³", "methods_and_checks": ["r²SCAN in VASP 6.6.1 (our patched build): the stress of an ordered supercell, relaxed at the undoped lattice, over the host's stiffness. Against measured lattices, for 17 dopants in Si, Ge, diamond, GaAs, GaSb and two oxides, the median error in the strain over the dopants' density was 0.25 Å³, or 9%, with every sign right, which passed our check. In those oxides, Nb's in SrTiO₃ was 1% too large, and Sn's in In₂O₃ 37% too small. It has no layered host."], "members": [{"member": "Be", "r²SCAN": 1.8}, {"member": "C", "note": "In r²SCAN, TASK and LAK its carriers are neither clearly free nor clearly bound.", "r²SCAN": -0.96}, {"member": "Mg", "note": "In HSE06, r²SCAN, TASK and LAK it mixes so much with the band that its mass is rough.", "r²SCAN": 6.66}, {"member": "Si", "r²SCAN": 4.36}, {"member": "Zn", "note": "In LAK it mixes so much with the band that its mass is rough.", "r²SCAN": 4.75}, {"member": "Ge", "note": "In TASK it mixes so much with the band that its mass is rough.", "r²SCAN": 5.17}, {"member": "Cd", "note": "In HSE06, r²SCAN, TASK and LAK its carriers are neither clearly free nor clearly bound. In HSE06, r²SCAN, TASK and LAK a band edge isn't well defined.", "r²SCAN": 7.48}, {"member": "Sn", "r²SCAN": 8.13}]}, {"quantity": "the scattering potential for electrons, in eV Å³", "methods_and_checks": ["Plane-wave PAW calculations in VASP 6.6.1 (our patched build) of ordered supercells with the undoped lattice, on r²SCAN's structures (with rVV10 in a layered host), with no spin–orbit coupling. Our own script unfolds their bands onto the host's. The array folds host states near the conduction edge onto each other, and the dopant's self-consistent potential mixes them. The scattering potential is the root-mean-square matrix element between those that first become nearly level, about 0.01 eV from the edge and 0.66 Å⁻¹ apart, times the cell's volume. Where a second band is nearly level at the same wavevector, the mean includes the element with it too, which may be zero by symmetry. In the Born approximation the rate of scattering between them goes as its square. It isn't a mobility, and says nothing of scattering between other states. It's left out where the dopant mixes them strongly with further levels. It hasn't been checked against measurements."], "members": [{"member": "C", "note": "In r²SCAN, TASK and LAK its carriers are neither clearly free nor clearly bound.", "HSE06": 90.0, "r²SCAN": 71.0, "TASK": 89.0, "LAK": 83.0}, {"member": "Si", "HSE06": 29.0, "r²SCAN": 24.0, "TASK": 30.0, "LAK": 25.0}, {"member": "Ge", "note": "In TASK it mixes so much with the band that its mass is rough.", "HSE06": 10.0, "r²SCAN": 10.0, "TASK": 14.0, "LAK": 11.0}, {"member": "Sn", "HSE06": 5.0, "TASK": 4.0}], "agreement": {"margin": 10.0, "all methods": {"on_each_member's_sign": {"agree": 2, "disagree": 0, "too_close_to_tell": 2}, "on_each_pair's_order": {"agree": 5, "disagree": 0, "too_close_to_tell": 1}}, "TASK against HSE06": {"on_each_member's_sign": {"agree": 2, "disagree": 0, "too_close_to_tell": 2}, "on_each_pair's_order": {"agree": 5, "disagree": 0, "too_close_to_tell": 1}, "mean_difference": 0.75, "mean_absolute_difference_as_percent_of_the_mean_size": 5.2, "mean_absolute_difference_in_changes_between_members_as_percent_of_their_mean_size": 6.2}, "r²SCAN against HSE06": {"on_each_member's_sign": {"agree": 2, "disagree": 0, "too_close_to_tell": 1}, "on_each_pair's_order": {"agree": 3, "disagree": 0}, "mean_difference": -8.0, "mean_absolute_difference_as_percent_of_the_mean_size": 18.6, "mean_absolute_difference_in_changes_between_members_as_percent_of_their_mean_size": 23.7}, "LAK against HSE06": {"on_each_member's_sign": {"agree": 2, "disagree": 0, "too_close_to_tell": 1}, "on_each_pair's_order": {"agree": 3, "disagree": 0}, "mean_difference": -3.33, "mean_absolute_difference_as_percent_of_the_mean_size": 9.3, "mean_absolute_difference_in_changes_between_members_as_percent_of_their_mean_size": 10.0}}}, {"quantity": "the Fermi level's depth into the conduction band, in eV", "methods_and_checks": ["Plane-wave PAW calculations in VASP 6.6.1 (our patched build) of ordered supercells with the undoped lattice, on r²SCAN's structures (with rVV10 in a layered host), with no spin–orbit coupling. Our own script unfolds their bands onto the host's. The rise of the absorption edge, or of the Fermi level over the valence edge, missed our check: for 10 donors in oxides and GaN, HSE06's was always above the measured one, by a median of 0.24 eV, or 82%, and the meta-GGAs' by 0.23 to 0.29 eV. It had the right order in 39 of the 41 pairs of one lab's samples that differ by over 0.05 eV. Between two shapes of cell, for 120 donors and acceptors in r²SCAN, the dopant's effect on the Fermi level differed by a median of 0.006 eV (2% of its depth), and for one in ten by over 0.04 eV (9%). Its effect on the mass differed by under 4% of the mass for nine in ten."], "members": [{"member": "Si", "HSE06": 0.198, "r²SCAN": 0.192, "TASK": 0.198, "LAK": 0.185}, {"member": "Ge", "note": "In TASK it mixes so much with the band that its mass is rough.", "HSE06": 0.172, "r²SCAN": 0.168, "TASK": 0.164, "LAK": 0.155}, {"member": "Sn", "HSE06": 0.178, "r²SCAN": 0.172, "TASK": 0.165, "LAK": 0.159}], "agreement": {"margin": 0.03, "all methods": {"on_each_member's_sign": {"agree": 3, "disagree": 0}, "on_each_pair's_order": {"agree": 0, "disagree": 0, "too_close_to_tell": 3}}, "r²SCAN against HSE06": {"on_each_member's_sign": {"agree": 3, "disagree": 0}, "on_each_pair's_order": {"agree": 0, "disagree": 0, "too_close_to_tell": 3}, "mean_difference": -0.00533, "mean_absolute_difference_as_percent_of_the_mean_size": 2.9, "mean_absolute_difference_in_changes_between_members_as_percent_of_their_mean_size": null}, "TASK against HSE06": {"on_each_member's_sign": {"agree": 3, "disagree": 0}, "on_each_pair's_order": {"agree": 0, "disagree": 0, "too_close_to_tell": 3}, "mean_difference": -0.007, "mean_absolute_difference_as_percent_of_the_mean_size": 3.8, "mean_absolute_difference_in_changes_between_members_as_percent_of_their_mean_size": null}, "LAK against HSE06": {"on_each_member's_sign": {"agree": 3, "disagree": 0}, "on_each_pair's_order": {"agree": 0, "disagree": 0, "too_close_to_tell": 3}, "mean_difference": -0.0163, "mean_absolute_difference_as_percent_of_the_mean_size": 8.9, "mean_absolute_difference_in_changes_between_members_as_percent_of_their_mean_size": null}}}, {"quantity": "the electrons' optical mass, in free electron masses", "methods_and_checks": ["Plane-wave PAW calculations in VASP 6.6.1 (our patched build) of ordered supercells with the undoped lattice, on r²SCAN's structures (with rVV10 in a layered host), with no spin–orbit coupling. Our own script unfolds their bands onto the host's. The masses missed our check against measured plasma energies: for 10 pairs of host and dopant, HSE06's median error was 32%, and the meta-GGAs' 19 to 34%. In HSE06, Mo in In₂O₃ got no mass, and counts as a miss. P in Ge was within 1%, Sn in In₂O₃ about 10% too light, C in GaAs 45% too heavy, and Nb in SrTiO₃ 65% too light. Two labs' masses for Al in ZnO themselves differ by a factor of 1.8. Between two shapes of cell, for 120 donors and acceptors in r²SCAN, the dopant's effect on the Fermi level differed by a median of 0.006 eV (2% of its depth), and for one in ten by over 0.04 eV (9%). Its effect on the mass differed by under 4% of the mass for nine in ten."], "members": [{"member": "Si", "HSE06": 0.325, "r²SCAN": 0.332, "TASK": 0.314, "LAK": 0.339}, {"member": "Ge", "note": "In TASK it mixes so much with the band that its mass is rough.", "HSE06": 0.324, "r²SCAN": 0.332, "TASK": 0.313, "LAK": 0.337}, {"member": "Sn", "HSE06": 0.325, "r²SCAN": 0.333, "TASK": 0.314, "LAK": 0.338}], "agreement": {"margin": 0.03, "all methods": {"on_each_member's_sign": {"agree": 3, "disagree": 0}, "on_each_pair's_order": {"agree": 0, "disagree": 0, "too_close_to_tell": 3}}, "r²SCAN against HSE06": {"on_each_member's_sign": {"agree": 3, "disagree": 0}, "on_each_pair's_order": {"agree": 0, "disagree": 0, "too_close_to_tell": 3}, "mean_difference": 0.00767, "mean_absolute_difference_as_percent_of_the_mean_size": 2.4, "mean_absolute_difference_in_changes_between_members_as_percent_of_their_mean_size": null}, "TASK against HSE06": {"on_each_member's_sign": {"agree": 3, "disagree": 0}, "on_each_pair's_order": {"agree": 0, "disagree": 0, "too_close_to_tell": 3}, "mean_difference": -0.011, "mean_absolute_difference_as_percent_of_the_mean_size": 3.4, "mean_absolute_difference_in_changes_between_members_as_percent_of_their_mean_size": null}, "LAK against HSE06": {"on_each_member's_sign": {"agree": 3, "disagree": 0}, "on_each_pair's_order": {"agree": 0, "disagree": 0, "too_close_to_tell": 3}, "mean_difference": 0.0133, "mean_absolute_difference_as_percent_of_the_mean_size": 4.1, "mean_absolute_difference_in_changes_between_members_as_percent_of_their_mean_size": null}}}, {"quantity": "the electrons' optical mass over that of the undoped host's rigid bands with as many, less one, in %", "methods_and_checks": ["Plane-wave PAW calculations in VASP 6.6.1 (our patched build) of ordered supercells with the undoped lattice, on r²SCAN's structures (with rVV10 in a layered host), with no spin–orbit coupling. Our own script unfolds their bands onto the host's. Between two shapes of cell, for 120 donors and acceptors in r²SCAN, the dopant's effect on the Fermi level differed by a median of 0.006 eV (2% of its depth), and for one in ten by over 0.04 eV (9%). Its effect on the mass differed by under 4% of the mass for nine in ten."], "members": [{"member": "Si", "HSE06": 1.0, "r²SCAN": 1.0, "TASK": 1.0, "LAK": 2.0}, {"member": "Ge", "note": "In TASK it mixes so much with the band that its mass is rough.", "HSE06": 1.0, "r²SCAN": 1.0, "TASK": 1.0, "LAK": 1.0}, {"member": "Sn", "HSE06": 1.0, "r²SCAN": 2.0, "TASK": 1.0, "LAK": 1.0}], "agreement": {"margin": 8.0, "all methods": {"on_each_member's_sign": {"agree": 0, "disagree": 0, "too_close_to_tell": 3}, "on_each_pair's_order": {"agree": 0, "disagree": 0, "too_close_to_tell": 3}}, "r²SCAN against HSE06": {"on_each_member's_sign": {"agree": 0, "disagree": 0, "too_close_to_tell": 3}, "on_each_pair's_order": {"agree": 0, "disagree": 0, "too_close_to_tell": 3}, "mean_difference": 0.333, "mean_absolute_difference_as_percent_of_the_mean_size": null, "mean_absolute_difference_in_changes_between_members_as_percent_of_their_mean_size": null}, "TASK against HSE06": {"on_each_member's_sign": {"agree": 0, "disagree": 0, "too_close_to_tell": 3}, "on_each_pair's_order": {"agree": 0, "disagree": 0, "too_close_to_tell": 3}, "mean_difference": 0.0, "mean_absolute_difference_as_percent_of_the_mean_size": null, "mean_absolute_difference_in_changes_between_members_as_percent_of_their_mean_size": null}, "LAK against HSE06": {"on_each_member's_sign": {"agree": 0, "disagree": 0, "too_close_to_tell": 3}, "on_each_pair's_order": {"agree": 0, "disagree": 0, "too_close_to_tell": 3}, "mean_difference": 0.333, "mean_absolute_difference_as_percent_of_the_mean_size": null, "mean_absolute_difference_in_changes_between_members_as_percent_of_their_mean_size": null}}}]}